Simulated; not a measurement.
{"formula": "SrAg8Al4", "space_group": "I4/mmm", "property": "relaxed structure and formation energy", "method": {"name": "r²SCAN", "program": "dft", "known_error": "On alloys and other crystals with few anions or none in our tests, it missed measured formation enthalpies by 0.05 eV per atom and volumes by 1.5% on average. Its competing phases and elements may have used any of our builds. Put on one zero, their energies agreed within 0.13 meV per atom in nine of ten, but about one magnetic run in fifty ended in another state."}, "notes": ["A learned potential took the relaxation's first steps, and DFT finished it. No distortion of lower symmetry was looked for, except any that an order of spins or orbitals brings, so the crystal may be unstable against one.", "The hull is built from a list of measured and predicted phases of these elements, in the same method. Most of those were relaxed by a learned potential and then loosely by DFT, which in a few left the potential's cell as it was.", "In our tests the cohesive energies of 22 transition metals missed by 0.4 eV per atom on average, and a compound carries its elements' errors in proportion.", "The states at the Fermi level are averaged over about 0.1 eV.", "A label such as Ag1 counts that element's sites, in the structure's order.", "The formation energy is relative to fcc Sr (ferromagnetic in r²SCAN, unlike the real metal; the moments lower that metal by about 8 meV per Sr atom), fcc Ag and fcc Al.", "Our list of phases has no other structure of this formula, so none was compared."], "structure": {"cell": {"a": 9.383, "c": 5.37}, "sites": [["Sr", "2a", 0, 0, 0], ["Ag", "8i", 0.3464, 0, 0], ["Ag", "8j", 0.2787, 0.5, 0], ["Al", "8f", 0.25, 0.25, 0.25]], "relaxed_in": "r²SCAN", "before_relaxation": {"source": "a calculated one from the Open Quantum Materials Database", "space_group": "I4/mmm", "cell": {"a": 9.44, "c": 5.382}, "sites": [["Sr", "2a", 0, 0, 0], ["Ag", "8i", 0.3462, 0, 0], ["Ag", "8j", 0.279, 0.5, 0], ["Al", "8f", 0.25, 0.25, 0.25]]}}, "values": {"formation_energy_eV_per_atom": -0.176, "energy_above_hull_meV_per_atom": 0, "cohesive_energy_eV_per_atom": 3.19, "band_gap_eV": 0.0, "states_at_fermi_level_per_eV_per_atom": 0.28, "unenhanced_sommerfeld_coefficient_mJ_per_K2_per_mol_of_atoms": 0.65, "density_g_per_cm3": 7.44, "volume_Å3_per_atom": 18.18, "magnetic_order": "none", "dimensions_of_bonding": 3, "is_polar": false, "nearest_neighbours_Å": {"Al–Al": 2.68, "Ag–Al": 2.72, "Sr–Ag": 3.25}, "neighbours": {"Sr": "12 Ag (4 at 3.25 and 8 at 3.39 Å) and 8 Al at 3.58 Å", "Ag1": "4 Al at 2.85 Å, 9 Ag (5 at 2.88 to 2.99 and 4 at 3.37 Å) and 1 Sr at 3.25 Å", "Ag2": "4 Al at 2.72 Å, 6 Ag (2 at 2.93, 2 at 2.94 and 2 at 2.99 Å) and 2 Sr at 3.39 Å [distorted icosahedron]", "Al": "2 Al at 2.68 Å, 8 Ag (4 at 2.72 and 4 at 2.85 Å) and 2 Sr at 3.58 Å [icosahedron]"}, "lowest_mixture_of_other_formulas": [{"formula": "Ag4Al", "space_group": "P2_13", "share_of_atoms": 0.549, "formation_energy_eV_per_atom": -0.062, "structure_is_by_analogy": true}, {"formula": "SrAg2Al3", "space_group": "P6/mmm", "share_of_atoms": 0.33, "formation_energy_eV_per_atom": -0.302, "structure_is_from": "Alexandria"}, {"formula": "Sr2Ag6Al3", "space_group": "R-3c", "share_of_atoms": 0.121, "formation_energy_eV_per_atom": -0.286, "structure_is_by_analogy": true}], "energy_above_that_mixture_meV_per_atom": -8}, "notes_on_the_results": {"notes": ["The relaxed crystal is itself among the listed phases, one from OQMD.", "No lower state came from starting with parallel spins."]}, "run_times": {"relaxation_and_ground_state": ["The learned potential PET-MAD, first guess at the structure, which DFT may not use (13 atoms): 9 s on 4 vCPUs (Intel Xeon).", "r²SCAN single point, 5 runs (13 atoms): from 6 s (45 k-points, spin-polarised) to 18 s (360 k-points) on 4 vCPUs (Intel Xeon 6975P-C), summing to 61 s.", "r²SCAN relaxation (13 atoms, 160 k-points, 4 steps): 10 s on 4 vCPUs (AMD EPYC 9R45).", "r²SCAN single point with band energies (13 atoms, 180 k-points, bands at 94 k-points): 58 s on 4 vCPUs (AMD EPYC 7R43).", "Together these used 9.2 vCPU-minutes."]}}